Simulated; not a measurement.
{"material": "amorphous SiO₂/largely crystalline HfO₂ with an oxide layer of 50% Ge and 50% Tl", "family": "dipole layers between amorphous silica and largely crystalline hafnia", "design": {"dopant": "Tl", "codopant": "Ge", "share": 50}, "added_cations_1e14_per_cm2": {"Ge": 3.63, "Tl": 3.63}, "method": "Learned potentials made this structure. NEP89 quenched the two films, and PET-MAD relaxed them, and then, with every mass set to 25 u, melted the middle of the stack at 5000 K, held it at 3200 K for 4.5 ps, cooled it to 1400 K in 9 ps and then to 100 K, and relaxed it. r²SCAN at 500 eV (PAW, Γ point, dipole correction) then relaxed it for up to 12 steps, towards 0.12 eV/Å. Atoms tagged 0 stayed where the potentials put them, and those tagged 2 moved as one body. The undoped stacks' and crystalline oxides' values were calculated beforehand in the DFT code, with the same PAW files. A threshold shift is the vacuum step of a blank, which is the same stack with a layer of HfO₂, less this stack's.", "check_against_measurements": "This method missed its check: for six elements, differences between mean shifts were 0.32 V off, where 0.25 was allowed and predicting no change gives 0.44. That supports a large change's direction, and not its size. The other quantities are unchecked. No measured shift was compared for Ge. No measured shift was compared for Tl.", "limits": "There is no silicon channel, gate metal or fixed charge, and the layer was put at the interface by hand. The potentials have no explicit long-range electrostatics. PET-MAD's energies favour large dipoles more than r²SCAN's do, so it probably exaggerates differences between layers. The slab's free faces can set its gap. The melt's height is fixed by an assumed volume for each oxide, which the added thickness mostly repeats.", "note": "This is one small glass. Its step scatters from glass to glass by 0.6 to 1.2 V, depending on the layer, so only the mean of many is a prediction. A state's shares are as the DFT code divides it among the atoms, and another division would give other shares.", "zero_of_the_shifts": "The blank only adds HfO₂ to HfO₂, which should shift nothing, yet its vacuum step lies 0.26 ± 0.05 V from that of the stack with no layer, for an unknown cause. So the zero of these shifts is unsure by about that much, and those from the blank were mostly more negative than the measured ones.", "threshold_shift_of_all_cells_V": {"mean": -0.809, "standard_error": 0.084, "cells": 128, "mean_from_the_stack_with_no_layer": -0.544}, "r2SCAN": {"vacuum_step_hafnia_less_silica_eV": -0.771, "slab_gap_eV": 4.01, "highest_filled_state_shares": {"O": 0.65, "Si": 0.01, "Hf": 0.04, "Ge": 0.0, "Tl": 0.3}, "lowest_empty_state_shares": {"O": 0.46, "Si": 0.01, "Hf": 0.18, "Ge": 0.11, "Tl": 0.23}, "threshold_shift_V": 0.037, "largest_force_left_eV_per_angstrom": 0.07, "dopants": {"Ge": {"effective_coordination_number": 3.84, "oxygen_bond_angstrom": 1.753, "share_of_its_oxygens_on_Si": 0.27, "share_of_its_oxygens_on_Hf": 0.67}, "Tl": {"effective_coordination_number": 4.83, "oxygen_bond_angstrom": 2.775, "share_of_its_oxygens_on_Si": 0.3, "share_of_its_oxygens_on_Hf": 0.75}}, "Si_O_Si_bridges": 42, "oxygens_on_one_Si": 12, "O_O_bonds": 0}, "structure_from_the_learned_potentials": {"cell_angstrom": [10.5, 10.5, 29.0], "elements": "O O Si O O O O O O O Si O O O Si Si O O Si Si O O Si Si O O Si O Si Si O Si Si Si Si Si O Si Si O Si O Si O O O O O Si O O O O O O Si O O O O O O O Si O O Si O O O O O O Hf Hf Hf O O O Hf O O O O O Hf O O O Hf Hf Hf O O O Hf O O O O O Hf O O O O O O O Hf O O O O Hf O Hf O O Hf Hf O O O Hf O O O O O Hf O Hf Hf Hf Hf O Hf O O O Hf O Hf O O Ge O O O O O O Ge Tl Ge Tl O O Tl Tl Ge", "tags": "101000101101001011110110100000111000111111111010111100001000001000010111221122212111221111121222212112122121221211111212211122222221111211122221111111111111111111", "positions_angstrom": [[8.398, 8.747, 9.978], [10.096, 2.97, 6.05], [0.998, 9.797, 11.217], [10.276, 7.886, 8.173], [8.275, 9.634, 7.53], [0.673, 5.413, 7.292], [8.274, 4.725, 10.419], [6.567, 9.819, 5.385], [1.13, 6.219, 9.755], [0.966, 0.744, 11.929], [7.968, 6.648, 6.399], [5.842, 6.344, 13.304], [10.433, 0.871, 7.595], [6.603, 4.826, 8.391], [6.21, 7.288, 12.037], [10.237, 1.318, 6.04], [3.696, 5.774, 14.974], [7.961, 10.49, 11.855], [7.903, 1.592, 11.844], [2.234, 5.489, 10.75], [8.426, 7.992, 5.543], [3.935, 2.066, 11.078], [5.273, 6.174, 14.829], [3.906, 7.888, 7.949], [3.428, 6.588, 10.869], [9.047, 0.356, 5.416], [1.273, 0.52, 8.426], [5.052, 3.951, 6.57], [8.095, 9.594, 5.917], [8.754, 8.41, 8.482], [5.71, 4.001, 10.75], [3.68, 8.176, 10.914], [3.203, 2.628, 9.733], [2.573, 0.771, 5.886], [4.541, 2.48, 7.02], [5.128, 10.182, 6.05], [2.398, 9.006, 11.516], [3.822, 2.004, 16.842], [8.584, 9.059, 11.534], [7.666, 7.992, 12.364], [6.721, 5.021, 10.015], [5.011, 8.387, 11.841], [5.122, 2.932, 11.816], [2.767, 4.168, 9.959], [1.926, 5.148, 12.314], [2.347, 10.496, 7.321], [1.457, 4.652, 15.862], [4.578, 6.407, 7.8], [9.224, 3.469, 10.012], [0.055, 3.37, 10.962], [6.383, 6.48, 10.643], [8.331, 2.132, 10.349], [7.896, 7.128, 7.968], [5.435, 1.147, 6.732], [3.135, 2.264, 6.224], [9.962, 4.317, 7.012], [6.409, 2.04, 12.265], [4.354, 2.448, 8.627], [2.32, 7.533, 7.71], [6.473, 6.124, 6.042], [8.878, 5.3, 6.289], [1.109, 0.936, 5.205], [4.025, 8.619, 9.395], [0.96, 6.769, 8.186], [9.624, 3.639, 8.459], [4.681, 8.892, 6.936], [5.628, 5.337, 7.193], [1.91, 1.783, 9.234], [3.78, 10.468, 5.126], [10.195, 8.97, 11.809], [5.231, 1.292, 17.359], [0.881, 9.964, 9.599], [5.802, 5.654, 21.863], [7.056, 2.152, 23.444], [7.407, 4.093, 16.672], [5.486, 2.123, 19.461], [8.525, 5.656, 22.05], [5.802, 2.152, 21.862], [5.764, 0.403, 23.819], [3.229, 7.906, 18.741], [5.763, 7.408, 23.819], [10.227, 5.965, 17.717], [9.115, 4.503, 15.752], [9.648, 7.262, 20.105], [0.509, 3.904, 23.811], [9.641, 7.404, 22.338], [7.245, 8.978, 17.83], [4.427, 6.031, 18.168], [7.272, 2.897, 18.5], [7.194, 0.749, 16.963], [9.049, 2.023, 19.187], [7.058, 9.15, 23.444], [9.051, 0.819, 17.623], [3.277, 2.155, 22.059], [5.805, 9.149, 21.861], [9.639, 3.904, 22.336], [0.51, 0.403, 23.812], [6.992, 7.542, 19.871], [8.526, 9.153, 22.051], [1.64, 7.269, 19.913], [9.866, 0.346, 20.17], [4.389, 7.407, 22.349], [8.158, 7.164, 16.275], [8.206, 7.402, 23.868], [2.951, 3.904, 23.871], [4.507, 7.443, 20.283], [5.763, 3.906, 23.82], [1.238, 2.835, 13.65], [8.204, 3.904, 23.863], [1.801, 9.153, 23.444], [9.776, 3.908, 20.186], [0.509, 7.404, 23.812], [2.066, 9.58, 18.925], [9.065, 2.101, 12.883], [5.751, 5.834, 19.709], [7.072, 9.962, 15.406], [3.175, 4.848, 17.158], [0.552, 5.648, 21.855], [2.249, 7.081, 17.131], [1.803, 5.652, 23.443], [7.058, 5.654, 23.444], [4.709, 9.074, 18.19], [4.58, 0.473, 20.225], [7.014, 0.627, 19.364], [9.64, 0.405, 22.338], [3.274, 9.156, 22.059], [2.95, 0.404, 23.874], [3.275, 5.656, 22.057], [0.549, 2.152, 21.857], [8.206, 0.402, 23.866], [4.39, 0.405, 22.35], [1.848, 4.698, 18.636], [8.358, 7.271, 18.393], [0.419, 9.049, 19.735], [5.967, 9.361, 19.649], [4.391, 3.906, 22.347], [10.252, 2.989, 17.754], [2.715, 4.191, 13.942], [0.403, 7.746, 15.11], [0.551, 9.149, 21.857], [8.522, 2.153, 22.05], [1.803, 2.153, 23.443], [2.949, 7.404, 23.872], [0.508, 5.561, 19.777], [5.038, 3.969, 20.227], [7.29, 2.336, 15.85], [0.242, 2.29, 12.361], [4.367, 3.626, 13.054], [10.163, 8.5, 17.863], [6.078, 5.043, 15.626], [5.45, 7.65, 15.55], [2.693, 0.926, 16.61], [7.306, 5.512, 18.357], [0.554, 7.433, 16.746], [9.705, 6.18, 13.666], [0.005, 4.368, 16.775], [3.263, 9.355, 15.231], [3.848, 3.037, 18.167], [3.679, 3.242, 15.756], [1.916, 1.769, 19.557], [0.28, 0.763, 15.746], [6.956, 8.39, 16.096]]}, "structure_after_r2SCAN": {"cell_angstrom": [10.5, 10.5, 29.0], "elements": "O O Si O O O O O O O Si O O O Si Si O O Si Si O O Si Si O O Si O Si Si O Si Si Si Si Si O Si Si O Si O Si O O O O O Si O O O O O O Si O O O O O O O Si O O Si O O O O O O Hf Hf Hf O O O Hf O O O O O Hf O O O Hf Hf Hf O O O Hf O O O O O Hf O O O O O O O Hf O O O O Hf O Hf O O Hf Hf O O O Hf O O O O O Hf O Hf Hf Hf Hf O Hf O O O Hf O Hf O O Ge O O O O O O Ge Tl Ge Tl O O Tl Tl Ge", "tags": "101000101101001011110110100000111000111111111010111100001000001000010111221122212111221111121222212112122121221211111212211122222221111211122221111111111111111111", "positions_angstrom": [[8.395, 8.772, 9.966], [10.096, 2.97, 6.05], [1.002, 9.797, 11.203], [10.276, 7.886, 8.173], [8.275, 9.634, 7.53], [0.673, 5.413, 7.292], [8.289, 4.748, 10.411], [6.567, 9.819, 5.385], [1.114, 6.229, 9.74], [0.968, 0.745, 11.91], [7.968, 6.648, 6.399], [5.883, 6.284, 13.143], [10.433, 0.871, 7.595], [6.603, 4.826, 8.391], [6.232, 7.309, 11.951], [10.237, 1.318, 6.04], [3.716, 5.889, 14.773], [7.992, 10.517, 11.838], [7.906, 1.615, 11.839], [2.236, 5.507, 10.696], [8.426, 7.992, 5.543], [3.944, 2.068, 11.056], [5.296, 6.249, 14.661], [3.906, 7.888, 7.949], [3.44, 6.596, 10.81], [9.047, 0.356, 5.416], [1.273, 0.52, 8.426], [5.052, 3.951, 6.57], [8.095, 9.594, 5.917], [8.754, 8.41, 8.482], [5.731, 4.018, 10.715], [3.682, 8.184, 10.891], [3.198, 2.629, 9.723], [2.573, 0.771, 5.886], [4.541, 2.48, 7.02], [5.128, 10.182, 6.05], [2.401, 9.002, 11.507], [3.886, 2.09, 16.59], [8.594, 9.086, 11.518], [7.664, 8.022, 12.332], [6.739, 5.042, 9.998], [5.019, 8.398, 11.805], [5.137, 2.95, 11.774], [2.77, 4.175, 9.933], [1.863, 5.212, 12.238], [2.347, 10.496, 7.321], [1.524, 4.81, 15.615], [4.578, 6.407, 7.8], [9.221, 3.478, 10.006], [0.068, 3.367, 10.922], [6.407, 6.531, 10.544], [8.325, 2.15, 10.341], [7.896, 7.128, 7.968], [5.435, 1.147, 6.732], [3.135, 2.264, 6.224], [9.962, 4.317, 7.012], [6.404, 2.041, 12.241], [4.354, 2.448, 8.627], [2.32, 7.533, 7.71], [6.473, 6.124, 6.042], [8.878, 5.3, 6.289], [1.109, 0.936, 5.205], [4.02, 8.645, 9.379], [0.96, 6.769, 8.186], [9.624, 3.639, 8.459], [4.681, 8.892, 6.936], [5.628, 5.337, 7.193], [1.904, 1.788, 9.226], [3.78, 10.468, 5.126], [10.203, 8.965, 11.78], [5.325, 1.432, 17.059], [0.892, 9.954, 9.587], [5.888, 5.826, 21.534], [7.142, 2.324, 23.116], [7.495, 4.204, 16.407], [5.564, 2.285, 19.167], [8.611, 5.828, 21.721], [5.888, 2.324, 21.534], [5.85, 0.575, 23.491], [3.294, 8.074, 18.43], [5.849, 7.58, 23.49], [10.307, 6.127, 17.392], [9.168, 4.665, 15.434], [9.713, 7.432, 19.765], [0.596, 4.076, 23.482], [9.727, 7.576, 22.009], [7.305, 9.148, 17.47], [4.499, 6.178, 17.881], [7.339, 3.055, 18.204], [7.265, 0.88, 16.629], [9.107, 2.166, 18.893], [7.144, 9.322, 23.116], [9.108, 0.982, 17.312], [3.363, 2.327, 21.73], [5.891, 9.321, 21.532], [9.725, 4.076, 22.008], [0.596, 0.575, 23.483], [7.079, 7.723, 19.523], [8.612, 9.325, 21.722], [1.713, 7.435, 19.594], [9.943, 0.498, 19.844], [4.475, 7.579, 22.02], [8.235, 7.317, 15.929], [8.292, 7.574, 23.539], [3.037, 4.076, 23.542], [4.602, 7.626, 19.956], [5.849, 4.078, 23.491], [1.269, 2.862, 13.569], [8.29, 4.076, 23.534], [1.887, 9.325, 23.116], [9.834, 4.082, 19.864], [0.595, 7.576, 23.483], [2.137, 9.748, 18.621], [9.074, 2.134, 12.862], [5.847, 6.005, 19.391], [7.131, 10.106, 15.047], [3.258, 4.964, 16.929], [0.638, 5.82, 21.526], [2.321, 7.259, 16.818], [1.889, 5.824, 23.114], [7.144, 5.826, 23.116], [4.776, 9.23, 17.862], [4.658, 0.633, 19.897], [7.103, 0.782, 19.059], [9.726, 0.577, 22.01], [3.36, 9.328, 21.73], [3.036, 0.576, 23.545], [3.361, 5.828, 21.728], [0.635, 2.324, 21.528], [8.292, 0.574, 23.537], [4.476, 0.577, 22.021], [1.918, 4.843, 18.371], [8.429, 7.437, 18.05], [0.491, 9.206, 19.41], [6.032, 9.519, 19.318], [4.477, 4.078, 22.019], [10.275, 3.156, 17.45], [2.714, 4.263, 13.82], [0.482, 7.86, 14.768], [0.637, 9.321, 21.528], [8.608, 2.325, 21.722], [1.889, 2.325, 23.114], [3.035, 7.576, 23.543], [0.562, 5.732, 19.463], [5.135, 4.146, 19.895], [7.36, 2.482, 15.535], [0.243, 2.298, 12.32], [4.376, 3.693, 12.961], [10.246, 8.665, 17.52], [6.039, 5.132, 15.532], [5.513, 7.768, 15.261], [2.782, 0.998, 16.324], [7.412, 5.669, 18.056], [0.631, 7.58, 16.413], [9.788, 6.257, 13.347], [0.046, 4.526, 16.472], [3.313, 9.447, 14.845], [3.904, 3.122, 17.922], [3.693, 3.342, 15.54], [1.972, 1.899, 19.244], [0.349, 0.749, 15.501], [7.028, 8.535, 15.745]]}, "run_times": ["melt and quench of 2 cells with the learned potential PET-MAD, 64 runs (162 atoms): 2,270 to 5,699 s each on 4 vCPUs (AMD EPYC, Intel Xeon).", "r²SCAN relaxation, 128 runs (162 atoms): 89 to 699 s each on 16 vCPUs (AMD EPYC, Intel Xeon).", "HSE06 single point, 4 runs (162 atoms): 408 to 1,136 s each on 16 vCPUs (AMD EPYC, Intel Xeon)."]}